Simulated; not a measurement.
{"subject": "Segregation of Cl in place of Mo to the coincidence interface of tetragonal MoSi2(110) with bcc Ta(110)", "series": ["Guests in place of Mo at the coincidence interface of tetragonal MoSi2(110) with bcc Ta(110), in which the guest changes", "Cl in place of Mo at the interfaces of MoSi2 (C11b), in which the other material or the faces that meet changes"], "method": "Plane-wave PAW r²SCAN, at a cutoff of 450 eV, with no spin–orbit coupling, zero-point energy or entropy. The periodic cell has 164 sites and one guest for every 1.06 nm² of the interface, 9.1 Å from its images. Its size is fixed, and its second interface, whose atoms are held, is 13.6 Å away across the MoSi2. The learned potential PET-MAD proposed forms at the interface from 30 starts. r²SCAN relaxed 4 of those forms, mostly the likeliest to be lowest. The perfect crystal, in a cell of 81 sites, was searched likewise. Throughout, the perfect crystal included, the guest replaces one Mo atom. It may prefer another sort of site, which isn't compared here. A guest beside a vacancy wasn't tried, and a large one may lie lower there. Nor was it tried on the sites of the Ta or inside that, where it may lie lower. Relaxations ran to 0.015 eV/Å, looser than the program's default, on 4 k-points with a Gaussian smearing of 0.25 eV. Each energy is a single point on 22 k-points, at a smearing of 0.15 eV, with a search for lower electronic states, extrapolated to no smearing. In those the program solves a few k-points and interpolates to the rest, which isn't its default, and the search's trials take a coarser mesh. The other cells' meshes are about as dense. The other methods are such single points on r²SCAN's lowest structures, scaled to their own volume of MoSi2: PBEsol (390 eV, lengths × 0.9978) and RPBE (390 eV, lengths × 1.0101). Neighbours are an element's atoms up to 1.25 times as far as its nearest. A segregation energy is a form's energy less that of the guest's lowest form in the perfect crystal, so a negative one means that the interface binds it. The perfect crystal's lowest form was also relaxed in r²SCAN in a cell of 432 sites. That changes its lowest energy by -0.06 eV in r²SCAN, -0.04 eV in PBEsol and -0.05 eV in RPBE, and the segregation energies count from there. Whether the guest would dissolve or precipitate isn't tested.", "known_errors": "In our tests on 6 cases at interfaces, twice the area moved the lowest segregation energy by 0.04 eV on average (8% of the mean size, and at most 0.11 eV), and the change in the work of separation by 0.07 eV on average (8% of the mean size, and at most 0.18 eV). Harder searches on other potentials found a form over 0.05 eV lower, in the bulk or at the interface, in none of 20 random cases, and on the faces in 4 of 20. None of those tests had a compound wire or SiO2. In MoSi2 and WSi2 a defect's energy can converge slowly with the cell's size. So a weak binding's sign may differ at a lower coverage. ", "lab_check": "Too few measurements could be compared to pass or fail our segregation energies at interfaces. Against the only one, a loosely measured enthalpy at Al's interface with Al₂O₃, r²SCAN bound the guest too weakly, by 57% of the measured size.", "clean_interface": {"method": "r²SCAN", "surface_cells_of_wire_and_partner": [3, 7], "angle_between_their_shortest_lattice_vectors_deg": 24.7, "wire_strain_percent": 0, "partner_principal_strains_percent": [1.4, -3.1], "wire_thickness_A": 13.6, "partner_thickness_A": 9.4, "wire_atoms_in_a_full_layer": 18, "wire_atoms_added_at_the_interface": 0, "wires_outer_layers": [{"atoms": 18, "spacing_from_the_partners_first_layer_A": 2.33}], "pairs_across_the_interface": {"Mo-Ta": {"shortest_A": 2.72, "within_3.89_A": {"pairs_per_nm2": 18.8, "mean_A": 3.07}}, "Si-Ta": {"shortest_A": 2.63, "within_3.37_A": {"pairs_per_nm2": 26.4, "mean_A": 2.77}}}, "work_of_separation_J_m2": 4.39, "work_of_parting_one_layer_within_the_wire_J_m2": 3.89, "found_by": "learned potentials' searches over translations and the number of the wire's formula units, with the lowest forms relaxed in r²SCAN. The orientation and termination were chosen, and the interface was kept sharp."}, "doubts": ["Some of these results are doubtful; see the notes after them."], "in_the_perfect_crystal": [{"form": "in place of Mo", "r²SCAN": {"site_without_the_guest": {"neighbours": "10 Si at a mean 2.60 Å and 4 Mo at a mean 3.20 Å", "Voronoi_volume_A3": 13.3}, "guest_off_that_site_A": 0.9, "guest_to_neighbours_A": {"Si": [2.08, 2.46, 2.46, 2.46, 2.46]}, "guest_Voronoi_volume_A3": 14.3, "largest_move_of_the_host_A": 0.36, "guest_Bader_charge_e": -1.06}}], "at_the_interface": [{"form": "in place of Mo, 1.8 Å from the plane, towards the Ta (the roomiest site)", "such_places_per_nm2": 1.88, "note": "The guest or the wire has displaced an atom of the other material, so the interface is no longer sharp.", "r²SCAN": {"site_without_the_guest": {"neighbours": "8 Si at a mean 2.61 Å, 2 Ta at a mean 2.79 Å and 2 Mo at a mean 3.16 Å", "Voronoi_volume_A3": 14.0}, "guest_off_that_site_A": 3.11, "guest_to_neighbours_A": {"Ta": [2.48, 2.52, 2.55, 2.57, 2.58, 3.01], "Si": [3.41, 3.46, 3.97, 4.12]}, "guest_Voronoi_volume_A3": 16.9, "largest_move_of_the_host_A": 2.69, "guest_Bader_charge_e": -0.97, "segregation_energy_eV": -4.97}}, {"form": "in place of Mo, 0.3 Å from the plane", "such_places_per_nm2": 3.77, "r²SCAN": {"site_without_the_guest": {"neighbours": "8 Si at a mean 2.59 Å, 3 Ta at a mean 2.99 Å and 2 Mo at a mean 3.15 Å", "Voronoi_volume_A3": 13.9}, "guest_off_that_site_A": 0.95, "guest_to_neighbours_A": {"Ta": [2.3, 2.4, 2.46], "Si": [2.7, 2.77, 2.82, 2.89, 2.95, 2.99, 3.21, 3.32]}, "guest_Voronoi_volume_A3": 15.1, "largest_move_of_the_host_A": 0.21, "guest_Bader_charge_e": -0.86, "segregation_energy_eV": -2.88}}, {"form": "in place of Mo, 0.5 Å from the plane (the roomiest site)", "such_places_per_nm2": 1.88, "r²SCAN": {"site_without_the_guest": {"neighbours": "8 Si at a mean 2.61 Å, 2 Ta at a mean 2.79 Å and 2 Mo at a mean 3.16 Å", "Voronoi_volume_A3": 14.0}, "guest_off_that_site_A": 0.99, "guest_to_neighbours_A": {"Ta": [2.35, 2.48, 2.56], "Si": [2.51, 2.58, 2.73, 3.03, 3.09, 3.11]}, "guest_Voronoi_volume_A3": 15.5, "largest_move_of_the_host_A": 0.49, "guest_Bader_charge_e": -0.87, "segregation_energy_eV": -2.53}}, {"form": "in place of Mo, 3.4 Å from the plane (the tightest site)", "such_places_per_nm2": 1.88, "r²SCAN": {"site_without_the_guest": {"neighbours": "10 Si at a mean 2.61 Å and 4 Mo at a mean 3.19 Å", "Voronoi_volume_A3": 13.4}, "guest_off_that_site_A": 0.87, "guest_to_neighbours_A": {"Si": [2.08, 2.4, 2.46, 2.5]}, "guest_Voronoi_volume_A3": 14.5, "largest_move_of_the_host_A": 0.34, "guest_Bader_charge_e": -1.04, "segregation_energy_eV": -0.27}}], "lowest_form": {"segregation_energy_eV": {"r²SCAN": -2.88, "PBEsol": -2.76, "RPBE": -2.59}, "agreement": "The methods agree on the sign. In r²SCAN, PBEsol and RPBE the interface binds the guest. They span 0.29 eV, or 10% of the largest."}, "cohesion": {"method": "The cell is parted between its two materials by 13 Å of vacuum, with a dipole correction, and relaxed. The change in the work of separation is the guest's energy on the faces less that in its lowest form at the interface (Rice and Wang's measure), so a positive one strengthens it and a negative one embrittles it. This is ideal brittle parting, with no plasticity, and it matters only as far as the guest gathers there. r²SCAN relaxed 3 of the potential's forms on the faces. The two materials stay joined at the cell's second interface.", "lab_check": "This sort missed its lab check, of the sign of a guest's effect on adhesion. With the guest in the lowest form that counted on either face, r²SCAN (in some cases r²SCAN+rVV10) had the right sign in 12 of 13 cases where it lowers a measured adhesion, and in 6 of 11 where it raises one (3 of 11 before we found values on oxides' faces unsound, and stopped counting them). With the guest kept on the wire's face those were 9 of 13 and 9 of 11. Most of the measurements are loose, and a bare face can be far more reactive than a real one.", "with_the_guest_on_the_face_of_the_wire": {"form": "1.9 Å beyond the outermost plane of the face of MoSi2, with one Mo site left empty 3.3 Å away", "r²SCAN": {"site_without_the_guest": {"neighbours": "8 Si at a mean 2.59 Å and 2 Mo at a mean 3.15 Å"}, "guest_off_that_site_A": 3.31, "guest_to_neighbours_A": {"Si": [2.29, 2.73], "Mo": [2.76]}, "largest_move_of_the_host_A": 0.31, "guest_Bader_charge_e": -0.7, "change_in_work_function_eV": 0.2, "segregation_energy_eV": -6.85}, "change_in_work_of_separation_eV_per_guest": {"r²SCAN": -3.98, "PBEsol": -3.56, "RPBE": -3.88}, "at_this_coverage": {"r²SCAN": {"J_m2": -0.6, "percent_of_the_clean_work": -13.7}}, "agreement": "The methods agree on the sign. In r²SCAN, PBEsol and RPBE it lowers the work of this parting, which isn't the easiest. They span 0.42 eV, or 11% of the largest."}, "with_the_guest_on_the_face_of_the_other_material": {"form": "1.8 Å beyond the outermost plane of the face of Ta, with one Mo site left empty on the other face", "r²SCAN": {"site_without_the_guest": {"neighbours": "8 Si at a mean 2.59 Å and 2 Mo at a mean 3.15 Å"}, "guest_to_neighbours_A": {"Ta": [2.53, 2.53, 2.9, 2.91]}, "largest_move_of_the_host_A": 0.13, "guest_Bader_charge_e": -0.73, "change_in_work_function_eV": -0.15, "segregation_energy_eV": -8.41}, "change_in_work_of_separation_eV_per_guest": {"r²SCAN": -5.53, "PBEsol": -4.92, "RPBE": -5.12}, "at_this_coverage": {"r²SCAN": {"J_m2": -0.83, "percent_of_the_clean_work": -19.0}}, "agreement": "The methods agree on the sign. In r²SCAN, PBEsol and RPBE it lowers the work of separation of the interface. They span 0.61 eV, or 11% of the largest."}, "notes_on_the_results": {"doubts": ["The clean MoSi2 parts more easily within itself, so this isn't where the joint would break, and its own atoms may also gain by staying on the other face."]}}, "structure": {"about": "The lowest form at the interface, relaxed in r²SCAN, in Å, from the guest outwards. The interface is normal to z.", "cell": [[-4.539, 7.837, 0.0], [-9.013, -7.837, 0.0], [0.0, 0.0, 23.066]], "atoms": "Cl 0.00 0.00 0.00; Ta 0.86 -1.38 1.62; Ta -1.92 -0.10 1.45; Ta 1.10 1.68 1.41; Si -0.08 2.56 -0.85; Si 2.43 0.99 -0.89; Si -2.41 1.24 -0.76; Si 2.30 -1.52 -0.88; Si -0.08 -2.83 -0.83; Si -2.37 -1.64 -0.80; Si 1.11 0.33 -3.00; Si -1.09 -0.92 -2.99; Ta -1.49 2.72 1.50; Mo -1.14 1.67 -3.09; Ta -2.07 -2.86 1.55; Ta -0.35 0.81 3.87; Mo 1.13 -2.25 -3.10; Ta 3.69 0.60 1.48; Ta 3.40 -2.26 1.44; Mo 2.26 3.57 -0.96; Ta 0.44 -4.06 1.46; Ta -0.64 -2.01 3.91; Si 1.13 2.95 -3.13; Mo -2.31 3.74 -0.94; Ta 2.24 -0.32 3.89; Si -3.38 0.37 -3.08; Mo -4.52 -0.30 -0.88; Mo 4.59 -0.35 -0.94; Si 3.41 -0.95 -3.14; Ta -4.47 1.08 1.55; Si -1.14 -3.56 -3.10; Mo -2.27 -4.26 -0.88; Mo 3.41 1.64 -3.12; Ta 1.41 4.55 1.46; Si 0.02 4.93 -0.87; Mo -3.37 -2.26 -3.07; Si 4.59 2.17 -0.76; Ta -3.24 -0.88 3.90; Ta -4.67 -1.69 1.55; Ta -2.94 1.90 3.89; Ta 2.54 2.50 3.86; Ta -0.02 3.60 3.87; Ta 1.96 -3.14 3.87; Mo 0.00 -0.30 -5.36; Si -1.13 4.27 -3.13; Si -4.52 -2.97 -0.81; Ta 4.01 3.42 1.48; Si -0.02 -5.47 -0.84; Si -0.01 2.29 -5.36; Si 2.26 1.00 -5.34; Si 1.14 -4.86 -3.11; Si -2.24 1.00 -5.35; Si -2.25 -1.61 -5.33; Si 2.25 -1.61 -5.37; Si 0.02 -2.91 -5.36; Ta -0.97 -4.80 3.89; Si 3.39 4.26 -3.12; Ta -2.49 -5.60 1.56; Ta 4.81 -1.43 3.86; Ta 0.82 -1.17 6.23; Ta -3.57 -3.67 3.88; Ta -1.78 -0.05 6.19; Mo 1.14 5.56 -3.13; Si 5.67 0.33 -3.12; Si -5.63 -0.97 -3.09; Ta 1.11 1.65 6.20; Si 2.31 6.09 -0.77; Ta 5.12 1.37 3.90; Si -3.36 -4.90 -3.10; Mo -2.27 3.61 -5.36; Mo 2.26 3.61 -5.37; Ta -1.46 2.75 6.22; Mo -1.11 -6.18 -3.09; Mo -4.51 -0.31 -5.36; Mo 4.53 -0.30 -5.38; Ta -5.85 0.24 3.91; Ta -2.08 -2.83 6.19; Ta 2.87 5.29 3.90; Mo -2.24 -4.22 -5.37; Ta 3.67 0.54 6.23; Si -2.20 -6.89 -0.81; Si 0.01 4.93 -5.37; Ta 0.50 -3.97 6.20; Si 4.51 2.30 -5.38; Ta 3.38 -2.27 6.21; Si -4.49 -2.91 -5.37; Ta -4.36 1.08 6.20; Ta 1.77 7.33 1.50; Si 1.11 0.34 -7.61; Si 0.00 -5.54 -5.37; Si -1.12 -0.95 -7.61; Ta 1.41 4.45 6.22; Mo -1.14 1.66 -7.62; Ta -4.70 -1.71 6.20; Mo 1.13 -2.27 -7.62; Ta 3.99 3.34 6.19; Si 1.13 2.96 -7.62; Si -3.40 0.34 -7.63; Si 3.40 -0.95 -7.63; Mo 3.39 1.65 -7.62; Si -1.13 -3.58 -7.63; Si 2.24 6.22 -5.37; Mo -3.38 -2.26 -7.63; Ta -0.31 0.72 8.61; Ta -2.44 -5.63 6.20; Si -1.15 4.26 -7.62; Ta -0.67 -2.09 8.60; Ta 2.25 -0.31 8.64; Si -2.22 -6.83 -5.37; Si 1.15 -4.87 -7.63; Ta -3.21 -0.90 8.53; Ta -2.94 1.83 8.60; Ta 2.55 2.58 8.61; Ta -0.01 3.61 8.64; Si 3.37 4.26 -7.63; Ta 1.96 -3.19 8.61; Si 5.64 0.34 -7.63; Mo 1.12 5.57 -7.62; Si -5.62 -0.95 -7.63; Si -3.36 -4.87 -7.63; Ta 1.73 7.26 6.19; Ta -0.95 -4.82 8.53; Mo -0.01 -0.29 -9.88; Mo -1.11 -6.18 -7.63; Ta -3.56 -3.64 8.53; Ta 4.82 -1.34 8.61; Si -0.01 2.30 -9.87; Ta 5.18 1.47 8.60; Si 2.25 1.00 -9.87; Si -2.27 1.02 -9.88; Si 2.26 -1.62 -9.87; Si -2.26 -1.60 -9.91; Si 0.00 -2.90 -9.88; Ta -5.83 0.28 8.53; Ta 2.91 5.39 8.60; Mo 2.26 3.59 -9.88; Mo -2.28 3.63 -9.88; Mo 4.53 -0.33 -9.88; Mo -4.52 -0.31 -9.91; Si -1.18 -0.82 10.84; Si 1.09 0.42 10.92; Mo -2.25 -4.23 -9.91; Si -0.02 4.92 -9.87; Si 4.51 2.28 -9.88; Mo -1.17 1.71 11.01; Si -4.50 -2.94 -9.91; Mo 1.10 -2.21 11.01; Si 0.00 -5.51 -9.91; Si 1.14 2.88 10.92; Si -3.41 0.38 10.90; Si 3.41 -1.04 10.92; Si -1.14 -3.53 10.90; Mo 3.41 1.59 11.01; Mo -3.39 -2.27 10.95; Si -1.18 4.33 10.92; Si 1.09 -4.73 10.84; Si 2.25 6.20 -9.89; Si 3.42 4.11 10.84; Si 5.69 0.20 10.84; Si -2.23 -6.86 -9.91; Si -5.63 -1.00 10.90; Mo 1.14 5.51 11.01; Si -3.36 -4.92 10.90; Mo -1.12 -6.19 10.95"}, "notes_on_the_results": {"doubts": ["A form at the interface that relaxed about 2.1 eV lower isn't counted, since in it the materials mixed."]}, "run_times": ["relaxations with the learned potential PET-MAD, which propose the guest's sites, 3 runs (81 to 164 atoms): 62 to 274 s each on 16 vCPUs (Intel Xeon).", "r²SCAN relaxation, 17 runs (81 to 164 atoms): 65 to 2,130 s each on 8 vCPUs (AMD EPYC, Intel Xeon).", "r²SCAN single point, with a search for lower electronic states, in the DFT code, 4 runs (81 atoms): 213 to 727 s each on 8 vCPUs (AMD EPYC, Intel Xeon).", "PBEsol stresses of the perfect crystal, for its lattice, in the DFT code (3 atoms): 20 s on 16 vCPUs (AMD EPYC).", "PBEsol single point, with a search for lower electronic states, in the DFT code, 4 runs (81 atoms): 126 to 206 s each on 8 vCPUs (AMD EPYC, Intel Xeon).", "RPBE stresses of the perfect crystal, for its lattice, in the DFT code (3 atoms): 19 s on 16 vCPUs (AMD EPYC).", "RPBE single point, with a search for lower electronic states, in the DFT code, 4 runs (81 atoms): 143 to 214 s each on 8 vCPUs (AMD EPYC, Intel Xeon).", "r²SCAN single point, with a search for lower electronic states, in the DFT code, 2 runs (164 atoms): 55 to 122 s each on one H200.", "r²SCAN single point, with a search for lower electronic states, in the DFT code, 8 runs (164 to 432 atoms): 51 to 141 s each on one H100.", "PBEsol single point, with a search for lower electronic states, in the DFT code, 5 runs (164 to 432 atoms): 23 to 38 s each on one H100.", "PBEsol single point, with a search for lower electronic states, in the DFT code, 2 runs (164 atoms): 654 to 2,345 s each on 16 vCPUs (AMD EPYC, Intel Xeon).", "RPBE single point, with a search for lower electronic states, in the DFT code, 5 runs (164 to 432 atoms): 27 to 39 s each on one H100.", "RPBE single point, with a search for lower electronic states, in the DFT code, 2 runs (164 atoms): 561 to 2,642 s each on 16 vCPUs (AMD EPYC, Intel Xeon).", "rev-vdW-DF2 stresses of the perfect crystal, for its lattice, in the DFT code (3 atoms): 36 s on 16 vCPUs (Intel Xeon).", "rev-vdW-DF2 single point, with a search for lower electronic states, in the DFT code, 2 runs (81 atoms): 119 to 146 s each on 8 vCPUs (AMD EPYC).", "r²SCAN relaxation (432 atoms): 18 s on one H100.", "rev-vdW-DF2 single point, with a search for lower electronic states, in the DFT code, 2 runs (432 atoms): 34 to 37 s each on one H100."]}